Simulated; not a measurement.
{"formula": "C22H14BrN3", "space_group": "Cc", "property": "Bader charges", "method": {"name": "r²SCAN+rVV10, with Bader's analysis of the density", "program": "our DFT code", "known_error": "In our tests on over 100 crystals, our DFT code's and VASP's mean charges of an element differed by 0.01 e in the median, and by about 0.3 e at most, in perchlorates, where our DFT code's match a calculation with all the electrons."}, "notes": ["Sites are numbered by element in the order of the structure's list, and are given only where an element's atoms differ by 0.05 e or more.", "A Bader charge is not an oxidation state: in a salt it's usually smaller, and in an alloy it also counts how the atoms share the space.", "Our own script averages the atoms' charges, and gives any maximum of the density on a bond between two like atoms of a non-metal or metalloid to those atoms.", "The remaining notes are on the crystal's structure and ground state.", "In a crystal of molecules, the gap in r²SCAN+rVV10 was typically 35 to 45% narrower than by G₀W₀ in our tests."], "structure": {"cell": {"a": 13.054, "b": 16.167, "c": 9.655, "beta": 125.07}, "sites": [["C", "4a", 0, 0.0074, 0], ["C", "4a", -0.0013, 0.0787, 0.5198], ["C", "4a", 0.0254, 0.3747, 0.7669], ["C", "4a", 0.0454, 0.4587, 0.7609], ["C", "4a", 0.0786, 0.1102, 0.2309], ["C", "4a", 0.0991, 0.3323, 0.919], ["C", "4a", 0.0978, 0.1185, 0.6678], ["C", "4a", 0.1043, 0.054, 0.1447], ["C", "4a", 0.1361, 0.4999, 0.4069], ["C", "4a", 0.1744, 0.1493, 0.3768], ["C", "4a", 0.1901, 0.3731, 0.0667], ["C", "4a", 0.1986, 0.3614, 0.6306], ["C", "4a", 0.2081, 0.459, 0.063], ["C", "4a", 0.2286, 0.0379, 0.2061], ["C", "4a", 0.2723, 0.327, 0.2295], ["C", "4a", 0.2971, 0.1309, 0.4365], ["C", "4a", 0.299, 0.4131, 0.7472], ["C", "4a", 0.3036, 0.4989, 0.7216], ["C", "4a", 0.3256, 0.0759, 0.353], ["C", "4a", 0.4041, 0.3621, 0.3246], ["C", "4a", 0.3959, 0.3724, 0.8969], ["C", "4a", 0.4031, 0.4537, 0.3525], ["H", "4a", -0.0178, 0.1224, 0.1848], ["H", "4a", 0.0879, 0.2662, 0.9239], ["H", "4a", 0.152, 0.4352, 0.397], ["H", "4a", 0.1541, 0.193, 0.4429], ["H", "4a", 0.2503, -0.0051, 0.1402], ["H", "4a", 0.236, 0.3324, 0.3076], ["H", "4a", 0.272, 0.2611, 0.2039], ["H", "4a", 0.3156, 0.2568, 0.8382], ["H", "4a", 0.4218, 0.063, 0.4008], ["H", "4a", 0.4414, 0.3511, 0.2493], ["H", "4a", 0.4658, 0.33, 0.4443], ["H", "4a", 0.4531, 0.1574, 0.1531], ["H", "4a", 0.471, 0.2599, 0.0013], ["H", "4a", 0.4909, -0.0082, 0.642], ["N", "4a", 0.1223, 0.3126, 0.5464], ["N", "4a", 0.1774, 0.1546, 0.7846], ["N", "4a", 0.3899, 0.2915, 0.9251], ["Br", "4a", 0.429, 0.1812, 0.6403]], "relaxed_in": "r²SCAN+rVV10", "starting_structure": "a measured one from the Crystallography Open Database"}, "values": {"mean_charges_e": {"C": 0.11, "H": 0.12, "N": -1.29, "Br": -0.08}, "charges_of_unlike_sites_e": {"C1": 0.01, "C2": 0.1, "C3": -0.04, "C4": -0.03, "C5": -0.03, "C6": -0.02, "C7": 0.91, "C8": -0.01, "C9": -0.05, "C10": 0.0, "C11": -0.02, "C12": 0.91, "C13": -0.03, "C14": -0.02, "C15": 0.03, "C16": -0.13, "C17": 0.11, "C18": 0.01, "C19": 0.01, "C20": 0.03, "C21": 0.59, "C22": 0.01, "H1": 0.06, "H2": 0.06, "H3": 0.06, "H4": 0.11, "H5": 0.07, "H6": 0.02, "H7": 0.03, "H8": 0.47, "H9": 0.09, "H10": 0.03, "H11": 0.03, "H12": 0.06, "H13": 0.48, "H14": 0.05}, "mean_basin_volumes_Å3": {"C": 10.2, "H": 6.1, "N": 20.0, "Br": 36.0}}, "ground_state": {"method": "r²SCAN+rVV10", "program": "our DFT code", "energy_above_hull_meV_per_atom": 248, "magnetic_order": "none"}, "notes_on_the_results": {"notes": ["The basins leave out 3% of the cell, where the density is under 0.001 electrons per bohr³."]}, "run_times": {"this_property": ["Our DFT code, r²SCAN+rVV10 single point with Bader charges (80 atoms, 60 k-points): 1.7 min on 16 vCPUs (Intel Xeon)."]}}